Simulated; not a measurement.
{"material": "amorphous SiO₂/largely crystalline HfO₂ with an oxide layer of 75% Al and 25% Lu", "family": "dipole layers between amorphous silica and largely crystalline hafnia", "design": {"dopant": "Al", "codopant": "Lu", "share": 25}, "added_cations_1e14_per_cm2": {"Al": 5.44, "Lu": 1.81}, "method": "Learned potentials made this structure. NEP89 quenched the two films, and PET-MAD relaxed them, and then, with every mass set to 25 u, melted the middle of the stack at 5000 K, held it at 3200 K for 4.5 ps, cooled it to 1400 K in 9 ps and then to 100 K, and relaxed it. r²SCAN at 500 eV (PAW, Γ point, dipole correction) then relaxed it for up to 12 steps, towards 0.12 eV/Å. Atoms tagged 0 stayed where the potentials put them, and those tagged 2 moved as one body. The undoped stacks' and crystalline oxides' values were calculated beforehand in the DFT code, with the same PAW files. A threshold shift is the vacuum step of a blank, which is the same stack with a layer of HfO₂, less this stack's.", "check_against_measurements": "This method missed its check: for six elements, differences between mean shifts were 0.32 V off, where 0.25 was allowed and predicting no change gives 0.44. That supports a large change's direction, and not its size. The other quantities are unchecked. Measured with Al alone, in other stacks: +40 mV for each 10¹⁴/cm² (Suarez-Segovia et al., IEEE Electron Device Letters), and +0.12 V for 0.56 nm of its oxide (Zheng et al., IEEE Transactions on Electron Devices, 2022). No measured shift was compared for Lu.", "limits": "There is no silicon channel, gate metal or fixed charge, and the layer was put at the interface by hand. The potentials have no explicit long-range electrostatics. PET-MAD's energies favour large dipoles more than r²SCAN's do, so it probably exaggerates differences between layers. The slab's free faces can set its gap. The melt's height is fixed by an assumed volume for each oxide, which the added thickness mostly repeats.", "note": "This is one small glass. Its step scatters from glass to glass by 0.6 to 1.2 V, depending on the layer, so only the mean of many is a prediction. A state's shares are as the DFT code divides it among the atoms, and another division would give other shares.", "zero_of_the_shifts": "The blank only adds HfO₂ to HfO₂, which should shift nothing, yet its vacuum step lies 0.26 ± 0.05 V from that of the stack with no layer, for an unknown cause. So the zero of these shifts is unsure by about that much, and those from the blank were mostly more negative than the measured ones. This layer's mean shift is negative from the blank and positive from the stack with no layer, so the calculation doesn't show which way it moves a threshold.", "threshold_shift_of_all_cells_V": {"mean": -0.041, "standard_error": 0.077, "cells": 127, "mean_from_the_stack_with_no_layer": 0.223}, "r2SCAN": {"vacuum_step_hafnia_less_silica_eV": -2.211, "slab_gap_eV": 3.843, "highest_filled_state_shares": {"O": 0.95, "Si": 0.01, "Hf": 0.01, "Al": 0.01, "Lu": 0.02}, "lowest_empty_state_shares": {"O": 0.46, "Si": 0.0, "Hf": 0.53, "Al": 0.0, "Lu": 0.0}, "threshold_shift_V": 1.463, "largest_force_left_eV_per_angstrom": 0.051, "dopants": {"Al": {"effective_coordination_number": 4.29, "oxygen_bond_angstrom": 1.798, "share_of_its_oxygens_on_Si": 0.32, "share_of_its_oxygens_on_Hf": 0.64}, "Lu": {"effective_coordination_number": 4.63, "oxygen_bond_angstrom": 2.175, "share_of_its_oxygens_on_Si": 0.56, "share_of_its_oxygens_on_Hf": 0.33}}, "Si_O_Si_bridges": 42, "oxygens_on_one_Si": 12, "O_O_bonds": 0}, "structure_from_the_learned_potentials": {"cell_angstrom": [10.5, 10.5, 29.0], "elements": "O Si Si O Si Si O O O O O O O O Si Si O Si O O Si O Si O O O O O O O O O Si Si Si Si O Si O O O O O O O O O Si Si Si O O Si O Si Si Si O O Si O Si O O O O O O O O Si O O O O Hf O Hf Hf O O Hf O O Hf O O O O O O O O O Hf O O O O Hf Hf O Hf Hf Hf O O Hf O Hf O O Hf Hf Hf O Hf O Hf Hf O Hf O O O O O O O O O O O O Hf O O Hf O O Hf Hf O O Al Al O O O O O Al Al O O O O O O Al Lu Lu Al O", "tags": "00111101010010011110101010000111100000111001111110000100010111100000100121211221211121122222111212121221122221222221121211111112212111122221121211111111111111111111", "positions_angstrom": [[3.792, 8.636, 7.886], [7.759, 6.128, 6.153], [9.702, 1.065, 9.598], [5.208, 0.243, 13.021], [10.474, 8.764, 9.156], [1.556, 9.865, 14.368], [2.529, 9.743, 5.957], [4.05, 5.095, 10.054], [0.84, 8.974, 7.76], [9.719, 7.337, 9.237], [9.82, 1.981, 8.288], [0.315, 0.647, 6.268], [0.946, 8.96, 10.47], [5.934, 2.507, 5.862], [5.158, 8.145, 8.627], [6.476, 10.481, 11.99], [7.56, 3.651, 12.034], [3.149, 1.29, 9.302], [4.448, 3.441, 12.047], [5.305, 6.587, 8.245], [1.456, 10.355, 11.164], [7.894, 6.068, 7.764], [5.874, 7.469, 11.493], [7.062, 10.428, 5.817], [6.396, 3.296, 9.826], [6.581, 5.103, 5.705], [7.075, 1.338, 8.014], [5.059, 8.904, 5.579], [7.426, 7.683, 5.744], [5.111, 8.177, 10.218], [0.546, 8.585, 14.722], [6.152, 0.665, 10.538], [7.214, 4.502, 10.677], [0.003, 4.905, 6.292], [1.467, 10.311, 7.041], [2.9, 5.617, 6.086], [6.392, 8.9, 7.884], [5.436, 4.038, 6.17], [4.853, 7.043, 12.638], [6.762, 8.853, 11.926], [8.573, 1.797, 10.463], [0.161, 3.307, 6.138], [8.515, 2.015, 5.966], [6.61, 6.021, 11.006], [1.337, 10.326, 12.786], [0.512, 1.038, 10.559], [2.842, 2.769, 9.928], [8.432, 2.258, 12.02], [6.11, 1.735, 9.286], [7.073, 1.446, 6.396], [10.377, 5.223, 7.89], [4.625, 1.343, 8.594], [3.629, 8.592, 6.25], [8.627, 4.887, 9.918], [6.535, 8.962, 6.245], [9.963, 1.967, 6.668], [4.356, 5.309, 8.51], [2.245, 4.637, 11.854], [9.2, 5.596, 5.57], [3.383, 3.913, 10.944], [2.939, 0.252, 10.573], [5.764, 7.314, 15.806], [9.402, 10.007, 9.21], [1.372, 5.433, 5.618], [4.016, 4.548, 5.499], [2.956, 5.472, 7.711], [5.168, 4.098, 7.785], [2.117, 0.875, 8.115], [9.877, 2.656, 12.596], [3.246, 7.139, 5.678], [9.157, 5.873, 8.743], [7.656, 0.951, 12.661], [4.287, 7.382, 23.501], [4.233, 4.044, 19.856], [0.789, 10.197, 23.456], [4.322, 0.729, 17.545], [4.277, 8.363, 19.895], [0.789, 3.577, 21.966], [4.289, 8.828, 21.979], [7.862, 3.734, 15.561], [6.041, 4.992, 21.485], [6.139, 4.433, 19.226], [7.258, 6.243, 19.523], [6.814, 6.231, 15.266], [4.288, 3.576, 21.969], [5.96, 4.57, 17.375], [8.411, 0.945, 18.9], [6.04, 10.242, 21.495], [0.788, 4.942, 23.441], [7.786, 10.196, 23.456], [7.791, 4.943, 23.442], [2.539, 4.99, 21.486], [7.684, 3.203, 19.848], [9.949, 6.539, 15.797], [2.437, 8.023, 18.998], [7.786, 2.138, 23.497], [1.349, 0.598, 15.489], [7.786, 7.383, 23.5], [5.408, 2.075, 18.655], [6.037, 6.238, 23.071], [6.145, 8.028, 19.205], [4.286, 2.136, 23.5], [0.789, 8.83, 21.982], [0.676, 4.081, 13.014], [9.761, 2.595, 18.951], [2.539, 2.462, 21.684], [9.539, 7.716, 21.69], [7.788, 8.829, 21.98], [9.537, 10.242, 21.5], [6.619, 0.966, 19.709], [6.037, 7.715, 21.688], [2.538, 10.243, 21.497], [9.538, 6.237, 23.072], [9.537, 0.995, 23.08], [2.538, 6.238, 23.071], [2.19, 4.515, 17.076], [9.466, 6.223, 19.538], [0.788, 2.138, 23.496], [9.656, 9.752, 19.116], [6.038, 0.991, 23.078], [2.453, 2.995, 14.125], [2.414, 4.761, 19.216], [10.312, 2.77, 17.056], [9.292, 4.717, 18.312], [0.808, 3.555, 19.838], [5.066, 4.02, 14.671], [0.237, 3.947, 14.957], [9.537, 2.463, 21.686], [4.292, 10.194, 23.453], [5.75, 10.091, 18.558], [4.289, 4.942, 23.442], [3.416, 6.321, 18.379], [2.815, 9.83, 17.954], [0.795, 8.875, 19.902], [1.642, 2.849, 15.958], [9.539, 4.99, 21.484], [6.036, 2.463, 21.685], [7.787, 3.578, 21.967], [2.539, 7.716, 21.689], [7.779, 9.061, 19.904], [9.391, 4.571, 16.256], [2.538, 0.993, 23.079], [9.449, 7.729, 18.258], [0.788, 7.383, 23.5], [4.708, 9.857, 14.503], [2.737, 6.215, 16.493], [10.443, 9.695, 17.222], [10.427, 5.863, 13.017], [0.424, 0.92, 18.91], [1.033, 6.276, 19.538], [5.822, 8.722, 15.062], [0.506, 6.805, 14.347], [10.49, 7.991, 16.716], [2.567, 1.783, 17.435], [4.29, 6.572, 15.676], [4.668, 0.818, 15.601], [3.066, 9.354, 14.448], [2.07, 6.053, 14.718], [1.664, 7.534, 17.106], [1.358, 0.32, 17.427], [4.457, 2.279, 13.774], [3.887, 5.534, 13.644], [6.36, 4.59, 15.679], [5.992, 7.62, 17.38]]}, "structure_after_r2SCAN": {"cell_angstrom": [10.5, 10.5, 29.0], "elements": "O Si Si O Si Si O O O O O O O O Si Si O Si O O Si O Si O O O O O O O O O Si Si Si Si O Si O O O O O O O O O Si Si Si O O Si O Si Si Si O O Si O Si O O O O O O O O Si O O O O Hf O Hf Hf O O Hf O O Hf O O O O O O O O O Hf O O O O Hf Hf O Hf Hf Hf O O Hf O Hf O O Hf Hf Hf O Hf O Hf Hf O Hf O O O O O O O O O O O O Hf O O Hf O O Hf Hf O O Al Al O O O O O Al Al O O O O O O Al Lu Lu Al O", "tags": "00111101010010011110101010000111100000111001111110000100010111100000100121211221211121122222111212121221122221222221121211111112212111122221121211111111111111111111", "positions_angstrom": [[3.792, 8.636, 7.886], [7.759, 6.128, 6.153], [9.706, 1.039, 9.58], [5.201, 0.036, 12.91], [10.474, 8.746, 9.139], [1.573, 9.639, 14.264], [2.529, 9.743, 5.957], [4.072, 5.064, 10.054], [0.84, 8.974, 7.76], [9.71, 7.33, 9.244], [9.82, 1.981, 8.288], [0.315, 0.647, 6.268], [0.973, 8.918, 10.428], [5.934, 2.507, 5.862], [5.158, 8.145, 8.627], [6.502, 10.374, 11.913], [7.588, 3.602, 12.017], [3.15, 1.277, 9.283], [4.481, 3.26, 11.918], [5.305, 6.587, 8.245], [1.473, 10.307, 11.119], [7.894, 6.068, 7.764], [5.913, 7.41, 11.453], [7.062, 10.428, 5.817], [6.41, 3.259, 9.814], [6.581, 5.103, 5.705], [7.075, 1.338, 8.014], [5.059, 8.904, 5.579], [7.426, 7.683, 5.744], [5.111, 8.151, 10.219], [0.575, 8.348, 14.589], [6.168, 0.589, 10.486], [7.245, 4.449, 10.654], [0.003, 4.905, 6.292], [1.467, 10.311, 7.041], [2.9, 5.617, 6.086], [6.392, 8.9, 7.884], [5.436, 4.038, 6.17], [4.889, 6.993, 12.6], [6.856, 8.762, 11.857], [8.562, 1.743, 10.445], [0.161, 3.307, 6.138], [8.515, 2.015, 5.966], [6.623, 5.96, 10.969], [1.35, 10.219, 12.735], [0.521, 0.994, 10.539], [2.788, 2.763, 9.852], [8.415, 2.182, 12.002], [6.115, 1.707, 9.278], [7.073, 1.446, 6.396], [10.377, 5.223, 7.89], [4.625, 1.343, 8.594], [3.629, 8.592, 6.25], [8.653, 4.854, 9.903], [6.535, 8.962, 6.245], [9.963, 1.967, 6.668], [4.356, 5.309, 8.51], [2.33, 4.562, 11.851], [9.2, 5.596, 5.57], [3.411, 3.84, 10.878], [2.957, 0.25, 10.566], [5.781, 7.072, 15.637], [9.4, 9.984, 9.197], [1.372, 5.433, 5.618], [4.016, 4.548, 5.499], [2.956, 5.472, 7.711], [5.168, 4.098, 7.785], [2.117, 0.875, 8.115], [9.872, 2.503, 12.58], [3.246, 7.139, 5.678], [9.157, 5.873, 8.743], [7.615, 0.884, 12.632], [4.306, 7.043, 23.32], [4.246, 3.713, 19.675], [0.809, 9.857, 23.275], [4.322, 0.466, 17.402], [4.302, 8.04, 19.725], [0.808, 3.237, 21.785], [4.309, 8.489, 21.798], [7.882, 3.481, 15.357], [6.06, 4.652, 21.304], [6.156, 4.101, 19.045], [7.27, 5.926, 19.365], [6.802, 5.979, 15.061], [4.307, 3.236, 21.787], [6.003, 4.283, 17.198], [8.424, 0.634, 18.71], [6.06, 9.902, 21.314], [0.807, 4.603, 23.26], [7.806, 9.856, 23.274], [7.81, 4.604, 23.26], [2.558, 4.651, 21.304], [7.718, 2.893, 19.673], [9.958, 6.279, 15.651], [2.454, 7.724, 18.833], [7.805, 1.799, 23.316], [1.364, 0.344, 15.407], [7.805, 7.044, 23.319], [5.458, 1.776, 18.499], [6.057, 5.899, 22.89], [6.166, 7.711, 19.031], [4.306, 1.797, 23.318], [0.808, 8.491, 21.8], [0.724, 3.894, 12.924], [9.763, 2.3, 18.779], [2.558, 2.122, 21.503], [9.558, 7.376, 21.508], [7.808, 8.49, 21.799], [9.556, 9.903, 21.318], [6.644, 0.62, 19.525], [6.057, 7.376, 21.507], [2.557, 9.903, 21.316], [9.557, 5.898, 22.89], [9.556, 0.655, 22.899], [2.557, 5.898, 22.89], [2.218, 4.229, 16.909], [9.489, 5.925, 19.38], [0.808, 1.799, 23.315], [9.672, 9.452, 18.951], [6.057, 0.652, 22.897], [2.429, 2.688, 13.979], [2.436, 4.448, 19.033], [10.304, 2.483, 16.885], [9.306, 4.43, 18.15], [0.829, 3.237, 19.659], [5.042, 3.805, 14.533], [0.295, 3.747, 14.852], [9.557, 2.124, 21.505], [4.312, 9.855, 23.272], [5.742, 9.782, 18.39], [4.309, 4.602, 23.26], [3.44, 6.019, 18.221], [2.837, 9.543, 17.819], [0.807, 8.56, 19.734], [1.636, 2.552, 15.815], [9.558, 4.651, 21.303], [6.056, 2.123, 21.504], [7.806, 3.238, 21.786], [2.558, 7.377, 21.508], [7.789, 8.76, 19.726], [9.394, 4.311, 16.1], [2.558, 0.654, 22.898], [9.462, 7.435, 18.103], [0.808, 7.043, 23.319], [4.721, 9.624, 14.37], [2.751, 5.929, 16.341], [10.492, 9.405, 17.083], [10.424, 5.641, 12.886], [0.431, 0.63, 18.772], [1.05, 5.959, 19.385], [5.85, 8.511, 14.956], [0.512, 6.579, 14.206], [10.504, 7.714, 16.571], [2.581, 1.523, 17.337], [4.293, 6.362, 15.535], [4.666, 0.584, 15.472], [3.08, 9.122, 14.325], [2.072, 5.807, 14.575], [1.672, 7.237, 16.966], [1.388, 0.045, 17.314], [4.443, 2.062, 13.625], [3.927, 5.39, 13.494], [6.379, 4.336, 15.496], [6.066, 7.312, 17.21]]}, "run_times": ["melt and quench of 2 cells with the learned potential PET-MAD, 64 runs (164 atoms): 2,126 to 6,002 s each on 4 vCPUs (AMD EPYC, Intel Xeon).", "r²SCAN relaxation, 128 runs (164 atoms): 113 to 1,000 s each on 16 vCPUs (AMD EPYC, Intel Xeon).", "HSE06 single point, 4 runs (164 atoms): 379 to 558 s each on 16 vCPUs (AMD EPYC)."]}